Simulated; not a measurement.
{"formula": "AuIn3Sn", "space_group": "C2/m", "property": "plasma frequency and Fermi velocity", "method": {"name": "r²SCAN", "program": "The DFT code and BoltzTraP2 26.3.1", "known_error": "In our tests on 28 metals, its plasma frequencies missed the measured ones by 13% in the median and were mostly too high, most of all in the magnets Fe and FeSn, at 1.7 and 2.6 times the measured."}, "notes": ["BoltzTraP2 interpolated the bands from 1692 irreducible k-points. The sums over the Fermi surface are at 300 K, without spin–orbit coupling. The plasma frequency is Drude's, unscreened. All electrons are taken to have one mean free path λ, which isn't calculated. Correlations that make electrons heavier are left out.", "The remaining notes are on the crystal's structure and ground state.", "r²SCAN puts grey tin, the reference for Sn, about 0.1 eV per atom too far below white tin, the metal (against the real difference in Mehl et al., arXiv:2010.07168). So a metal's formation energy can be about 0.1 eV too high for each Sn atom, as our fit to measured intermetallics also finds, with a wide scatter. That changes its energy above the hull only where elemental Sn is a competing phase."], "values": {"plasma_frequency_eV": 5.41, "rms_fermi_velocity_1e5_m_per_s": 8.49, "resistivity_times_mean_free_path_1e-16_ohm_m2": 15.2, "lowest_plasma_frequency_eV": 5.09, "highest_plasma_frequency_eV": 5.91, "resistivity_times_mean_free_path_along_best_axis_1e-16_ohm_m2": 13.2, "resistivity_times_mean_free_path_along_worst_axis_1e-16_ohm_m2": 16.8}, "structure": {"cell": {"a": 10.88, "b": 8.909, "c": 6.638, "beta": 127.11}, "sites": [["Au", "4i", 0.2428, 0, 0.358], ["In", "4i", 0.4507, 0, 0.2196], ["In", "8j", 0.2273, 0.303, 0.2488], ["Sn", "4i", 0.0628, 0, 0.8096]], "relaxed_in": "r²SCAN", "starting_structure": "a calculated one from the Alexandria database"}, "ground_state": {"method": "r²SCAN", "program": "dft", "energy_above_hull_meV_per_atom": 123, "magnetic_order": "none"}, "notes_on_the_results": {"notes": ["The plasma frequency is 5.91 eV at 15° from the normal to the bc plane, 5.20 along b and 5.09 at 15° from c, with a root mean square of 5.41. On their own k-mesh, these sums have 0.40 states per eV and atom at the Fermi level.", "The resistivity times λ is 13.2 × 10⁻¹⁶ Ω m² at 18° from a, 16.4 at 18° from the normal to the ab plane and 16.8 along b, with a harmonic mean of 15.2."]}, "run_times": {"this_property": ["r²SCAN single point with band energies, 7 runs (10 atoms, 192 k-points): from 9 s (bands at 93 k-points) to 50 s (bands at 644 k-points) on 16 vCPUs, summing to 2.6 min.", "BoltzTraP2, band interpolation and Boltzmann transport, 4 runs (10 atoms, 6 bands): from 9 s (93 irreducible k-points) to 20 s (1,692 irreducible k-points) on 4 vCPUs (AMD EPYC), summing to 50 s.", "Together these used 45 vCPU-minutes."]}}